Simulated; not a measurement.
{"formula": "Cs2UO2(P2O7)", "space_group": "Pmmn", "property": "electric field gradients and quadrupole couplings", "method": {"name": "r²SCAN", "program": "dft", "known_error": "In our tests on 74 crystals, 83 quadrupole couplings of various elements lay typically 10% from the measured ones, and within 25% four times in five, though small ones can be far off."}, "notes": ["The gradients are for atoms at rest. Vzz is the tensor's principal value of largest size. A coupling is the size of eQVzz/h, for the isotope's tabulated quadrupole moment Q (Stone, IAEA, INDC(NDS)-0833, 2021). A site's number counts its element's sites in the structure's order. The gradients are calculated with harder PAW data than usual, which can change the gradients at elements other than U by about a tenth.", "Spin–orbit coupling is left out, which can move the gradients at and beside U. In our tests it moved some heavy elements' by next to nothing, and Bi's in Bi₂Se₃ by over half.", "The remaining notes are on the crystal's structure and ground state.", "Where empty 5f levels set the gap, that in r²SCAN can be far narrower than a hybrid functional's, and we haven't tested it against measurement.", "With spin–orbit coupling a gap in r²SCAN is usually too narrow, so it needn't be nearer the real one than the gap without."], "caution": "The crystal's structure or ground state is in some doubt; see the notes after the results.", "structure": {"origin_choice": 2, "cell": {"a": 12.691, "b": 12.835, "c": 6.192}, "sites": [["Cs", "4e", 0.25, 0.0737, 0.4832], ["Cs", "4f", 0.5719, 0.25, 0.4926], ["U", "4c", 0, 0, 0], ["P", "4e", 0.25, 0.6328, 0.9938], ["P", "4f", 0.1313, 0.25, 0.9879], ["O", "2a", 0.25, 0.25, 0.0862], ["O", "2b", 0.25, 0.75, 0.0909], ["O", "4e", 0.25, 0.6331, 0.754], ["O", "4f", 0.1325, 0.25, 0.7483], ["O", "8g", 0.0453, 0.0118, 0.7274], ["O", "8g", 0.0811, 0.1535, 0.0942], ["O", "8g", 0.1515, 0.5849, 0.1004]], "relaxed_in": "r²SCAN", "starting_structure": "a calculated one from the Materials Project"}, "values": {"sites": {"Cs1": {"Vzz_1e21_V_per_m2": -1.03, "asymmetry": 0.2, "isotope": "133Cs", "quadrupole_coupling_size_MHz": 0.086, "highest_NQR_line_MHz": 0.018}, "Cs2": {"Vzz_1e21_V_per_m2": -9.21, "asymmetry": 0.18, "isotope": "133Cs", "quadrupole_coupling_size_MHz": 0.764, "highest_NQR_line_MHz": 0.163}, "U": {"Vzz_1e21_V_per_m2": 97.4, "asymmetry": 0.11, "Vzz_axis": "towards a neighbouring O"}, "P1": {"Vzz_1e21_V_per_m2": 6.07, "asymmetry": 0.77}, "P2": {"Vzz_1e21_V_per_m2": 6.19, "asymmetry": 0.78}, "O1": {"Vzz_1e21_V_per_m2": 13.2, "asymmetry": 0.34, "isotope": "17O", "quadrupole_coupling_size_MHz": 8.18, "highest_NQR_line_MHz": 2.4}, "O2": {"Vzz_1e21_V_per_m2": 13.1, "asymmetry": 0.36, "isotope": "17O", "quadrupole_coupling_size_MHz": 8.1, "highest_NQR_line_MHz": 2.37}, "O3": {"Vzz_1e21_V_per_m2": 7.5, "asymmetry": 0.08, "isotope": "17O", "quadrupole_coupling_size_MHz": 4.64, "highest_NQR_line_MHz": 1.39}, "O4": {"Vzz_1e21_V_per_m2": 7.5, "asymmetry": 0.09, "isotope": "17O", "quadrupole_coupling_size_MHz": 4.65, "highest_NQR_line_MHz": 1.39}, "O5": {"Vzz_1e21_V_per_m2": 0.59, "asymmetry": 0.24, "isotope": "17O", "quadrupole_coupling_size_MHz": 0.367, "highest_NQR_line_MHz": 0.109}, "O6": {"Vzz_1e21_V_per_m2": 8.45, "asymmetry": 0.2, "isotope": "17O", "quadrupole_coupling_size_MHz": 5.23, "highest_NQR_line_MHz": 1.56}, "O7": {"Vzz_1e21_V_per_m2": 8.38, "asymmetry": 0.15, "isotope": "17O", "quadrupole_coupling_size_MHz": 5.18, "highest_NQR_line_MHz": 1.55}}}, "ground_state": {"method": "r²SCAN", "program": "dft", "energy_above_hull_meV_per_atom": 0, "magnetic_order": "none"}, "notes_on_the_results": {"notes": ["Among the atoms of U, Vzz lies along 4 different directions.", "The remaining notes are on the crystal's structure and ground state.", "The ground state's band edges weren't searched for again with spin–orbit coupling, so its gap with that may be too wide."]}, "run_times": {"this_property": ["r²SCAN single point with electric field gradients (56 atoms, 40 k-points, 800 eV cutoff): 2.8 min on 16 vCPUs (AMD EPYC)."]}}